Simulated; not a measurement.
{"formula": "K2TlNi3F12", "space_group": "R-3m", "property": "orbital make-up of the electronic states", "method": {"name": "r²SCAN+U (U = 2.4 eV on Ni), with Löwdin's projections of the states", "program": "our DFT code", "known_error": "In our tests on eleven compounds of Cr to Ni, VASP's U, which acts on other orbitals than our DFT code's, gave the d states 1 to 9 points more of the valence edge, in one made the lowest empty state another band's, and moved the d states' centre up by up to 0.4 eV and the anion's p down by up to 0.6 in the five where those were compared, while another choice of orbitals often changes a share by 10 to 60% of itself."}, "notes": ["Our DFT code projects the states on free atoms' orbitals, made orthogonal by Löwdin's method, and our own script averages over energy, so counts and shares are approximate.", "A shell's centre is the mean energy of the middle 80% of its filled states, over all its element's atoms, and its marks are the means around their 10% and 90% points. Its count includes its share of the bonds, so a formally empty shell has one too.", "What a shell has below the lowest energy that is counted, as in the 2s bands of N, O and F, is left out, so its count can be short.", "Energies are from the Fermi level, and states are counted down to −12 eV, or −17 for K 3p and Tl 6s. A shell may have gaps between its marks, so its centre is a mean and needn't be a level. Weight in a distant band can pull a mark far out, and the centre too.", "The U lowers the filled states of the shell that it acts on and raises the empty ones, so these figures depend on its size.", "Densities of states are of both spins, and are converged to about 5%, except beside narrow peaks and in dips. Those at the Fermi level are averaged over about 0.1 eV, so beside a steep edge they take in its tail.", "The empty d shell of K isn't projected on, though those of Ca, Sr and Ba are. So the other atoms' figures take in part of that weight, and can read up to about a fifth higher than they would beside one of those three.", "The rest of the states lies in shells that aren't named, such as most elements' outer s, or in no orbital, as between the atoms. Most metals' empty p shells aren't projected on, so their neighbours' counts and shares take in part of that weight.", "These states are calculated without spin–orbit coupling, which would split Tl 6p.", "The remaining notes are on the crystal's structure and ground state.", "r²SCAN+U can choose the wrong magnetic order, or give one to a crystal that really has none."], "caution": "The crystal's structure or ground state is in some doubt; see the notes after the results.", "values": {"filled_shells": {"K 3p": {"electrons_per_atom": 6.0, "centre_eV": -11.67, "lower_mark_eV": -11.7, "upper_mark_eV": -11.6}, "Tl 6s": {"electrons_per_atom": 0.7, "centre_eV": -6.12, "lower_mark_eV": -6.4, "upper_mark_eV": -4.2}, "Tl 6p": {"electrons_per_atom": 0.5, "centre_eV": -4.05, "lower_mark_eV": -5.1, "upper_mark_eV": -2.3}, "Ni 3d": {"electrons_per_atom": 8.0, "centre_eV": -2.38, "lower_mark_eV": -5.3, "upper_mark_eV": -0.7}, "F 2p": {"electrons_per_atom": 5.7, "centre_eV": -3.24, "lower_mark_eV": -5.4, "upper_mark_eV": -1.5}}, "states_at_the_fermi_level_per_eV_per_atom": 0.027, "mean_states_per_eV_per_atom_in_ranges_from_the_fermi_level": {"−1.5 to 0 eV": 0.62, "−0.3 to 0 eV": 0.21, "0 to 0.3 eV": 0.059, "0 to 1.5 eV": 0.037}, "shares_at_the_fermi_level_percent": {"F 2p": 51, "Ni 3d": 46, "the rest": 2}, "states_at_the_fermi_level_per_eV_per_atom_of_its_element": {"Tl 6s": 0.001, "Tl 6p": 0.0, "Ni 3d": 0.074, "F 2p": 0.021}}, "structure": {"cell": {"a": 7.232, "c": 17.813}, "sites": [["K", "6c", 0, 0, 0.383], ["Tl", "3a", 0, 0, 0], ["Ni", "9d", 0.5, 0, 0.5], ["F", "18h", 0.1301, 0.8699, 0.1712], ["F", "18h", 0.1566, 0.8434, 0.9455]], "relaxed_in": "r²SCAN+U (U = 2.4 eV on Ni)", "starting_structure": "a calculated one from the Alexandria database"}, "ground_state": {"method": "r²SCAN+U", "program": "our DFT code", "energy_above_hull_meV_per_atom": 52, "magnetic_order": "ferromagnetic", "kind_of_order_is_decided_in_this_method": false}, "notes_on_the_results": {"notes": ["Within 1.5 eV of the Fermi level the density of states, per eV and atom and averaged over about 0.1 eV, is highest (1.40) at −1.15 eV. It stays above half of that from −1.33 to −0.73 eV. Within 1.5 eV of the Fermi level it is lowest (0.000) at the upper end of that range.", "The remaining notes are on the crystal's structure and ground state.", "The magnetic order is undecided, since the lowest states are too close to rank with confidence.", "The electrons with a U may settle in several states, and this is the lowest that a search found in this cell.", "The crystal comes out as a metal with its U, which suits insulators: a U favours moments, and an order of charges or orbitals that would open a gap can be missed."]}, "run_times": {"this_property": ["Our DFT code, r²SCAN+U single point with density of states (18 atoms, 5×5×5 k-mesh, 11×11×11 k-mesh for the density of states, spin-polarised): 72 s on 16 vCPUs (Intel Xeon)."]}}